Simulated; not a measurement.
{"formula": "ScCu9Ga2", "space_group": "R-3m", "property": "relaxed structure and formation energy", "method": {"name": "r²SCAN", "program": "dft", "known_error": "On alloys and other crystals with few anions or none in our tests, it missed measured formation enthalpies by 0.05 eV per atom and volumes by 1.5% on average. Its competing phases and elements may have used any of our builds. Put on one zero, their energies agreed within 0.13 meV per atom in nine of ten, but about one magnetic run in fifty ended in another state."}, "notes": ["A learned potential took the relaxation's first steps, and DFT finished it. No distortion of lower symmetry was looked for, except any that an order of spins or orbitals brings, so the crystal may be unstable against one.", "The hull is built from a list of measured and predicted phases of these elements, in the same method. Most of those were relaxed by a learned potential and then loosely by DFT, which in a few left the potential's cell as it was.", "In our tests the cohesive energies of 22 transition metals missed by 0.4 eV per atom on average, and a compound carries its elements' errors in proportion.", "The states at the Fermi level are averaged over about 0.1 eV.", "A label such as Cu1 counts that element's sites, in the structure's order.", "The formation energy is relative to hcp Sc (ferromagnetic in r²SCAN, unlike the real metal; the moments lower that metal by about 40 meV per Sc atom), fcc Cu and α-Ga.", "Our list of phases has no other structure of this formula, so none was compared."], "structure": {"cell": {"a": 4.859, "c": 23.4}, "sites": [["Sc", "3a", 0, 0, 0], ["Cu", "3b", 0, 0, 0.5], ["Cu", "6c", 0, 0, 0.334], ["Cu", "18h", 0.1641, 0.8359, 0.2475], ["Ga", "6c", 0, 0, 0.1409]], "relaxed_in": "r²SCAN", "before_relaxation": {"source": "a calculated one from the Alexandria database", "space_group": "R-3m", "cell": {"a": 4.913, "c": 23.816}, "sites": [["Sc", "3a", 0, 0, 0], ["Cu", "3b", 0, 0, 0.5], ["Cu", "6c", 0, 0, 0.3338], ["Cu", "18h", 0.1642, 0.8358, 0.2478], ["Ga", "6c", 0, 0, 0.1401]]}}, "values": {"formation_energy_eV_per_atom": -0.071, "energy_above_hull_meV_per_atom": 108, "cohesive_energy_eV_per_atom": 3.8, "band_gap_eV": 0.0, "states_at_fermi_level_per_eV_per_atom": 0.46, "unenhanced_sommerfeld_coefficient_mJ_per_K2_per_mol_of_atoms": 1.08, "density_g_per_cm3": 7.88, "volume_Å3_per_atom": 13.29, "magnetic_order": "none", "dimensions_of_bonding": 3, "is_polar": false, "nearest_neighbours_Å": {"Cu–Cu": 2.37, "Cu–Ga": 2.75, "Sc–Cu": 2.81}, "neighbours": {"Sc": "18 Cu (6 at 2.81 and 12 at 3.15 Å) and 2 Ga at 3.30 Å", "Cu1": "6 Cu at 2.37 Å and 6 Ga at 2.87 Å [icosahedron]", "Cu2": "9 Cu (6 at 2.45 and 3 at 2.81 Å) and 3 Sc at 2.81 Å", "Cu3": "7 Cu at 2.37 to 2.47 Å, 3 Ga (2 at 2.75 and 1 at 2.85 Å) and 2 Sc at 3.15 Å [distorted icosahedron]", "Ga": "12 Cu (6 at 2.75, 3 at 2.85 and 3 at 2.87 Å), 3 Ga at 3.05 Å and 1 Sc at 3.30 Å"}, "lowest_mixture_of_other_formulas": [{"formula": "Sc3Cu8Ga4", "space_group": "Fm-3m", "share_of_atoms": 0.417, "formation_energy_eV_per_atom": -0.37, "structure_is_by_analogy": true}, {"formula": "Cu5Ga", "space_group": "P-62m", "share_of_atoms": 0.333, "formation_energy_eV_per_atom": -0.075, "structure_is_by_analogy": true}, {"formula": "Cu", "share_of_atoms": 0.25}], "energy_above_that_mixture_meV_per_atom": 108}, "notes_on_the_results": {"notes": ["No lower state came from starting with parallel or opposed spins."]}, "run_times": {"relaxation_and_ground_state": ["The learned potential PET-MAD, first guess at the structure, which DFT may not use (12 atoms): 15 s on 4 vCPUs (AMD EPYC).", "r²SCAN single point, 7 runs (12 atoms): from 13 s (256 k-points, light settings) to 31 s (242 k-points, spin-polarised, light settings) on 4 vCPUs (Intel Xeon), summing to 2.4 min.", "r²SCAN single point, 3 runs (24 atoms, spin-polarised, light settings): from 19 s (121 k-points) to 75 s (128 k-points) on 16 vCPUs (Intel Xeon), summing to 2.1 min.", "r²SCAN relaxation, 2 runs (12 atoms, 5 steps): 17 s (500 k-points) and 19 s (256 k-points) on 16 vCPUs (Intel Xeon).", "r²SCAN single point with band energies (12 atoms, 256 k-points, bands at 154 k-points): 17 s on 16 vCPUs (Intel Xeon).", "Together these used 58 vCPU-minutes."]}}